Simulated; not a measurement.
{"formula": "IrHgIn3", "space_group": "Pm-3m", "property": "electric field gradients and quadrupole couplings", "method": {"name": "r²SCAN", "program": "dft", "known_error": "In our tests on 74 crystals, 83 quadrupole couplings of various elements lay typically 10% from the measured ones, and within 25% four times in five, though small ones can be far off."}, "notes": ["The gradients are for atoms at rest. Vzz is the tensor's principal value of largest size. A coupling is the size of eQVzz/h, for the isotope's tabulated quadrupole moment Q (Stone, IAEA, INDC(NDS)-0833, 2021).", "Spin–orbit coupling is left out, which can move the gradients at and beside Ir, Hg and In. In our tests it moved some heavy elements' by next to nothing, and Bi's in Bi₂Se₃ by over half."], "values": {"sites": {"Ir": {"Vzz_1e21_V_per_m2": 0.0}, "Hg": {"Vzz_1e21_V_per_m2": 0.0}, "In": {"Vzz_1e21_V_per_m2": -44.3, "asymmetry": 0.0, "Vzz_axis": "along ⟨100⟩ (towards a neighbouring Ir)", "isotope": "115In", "quadrupole_coupling_size_MHz": 827, "highest_NQR_line_MHz": 138}}}, "structure": {"cell": {"a": 5.169}, "sites": [["Ir", "1a", 0, 0, 0], ["Hg", "1b", 0.5, 0.5, 0.5], ["In", "3d", 0.5, 0, 0]], "relaxed_in": "r²SCAN", "starting_structure": "a calculated one from the Open Quantum Materials Database"}, "ground_state": {"method": "r²SCAN", "program": "dft", "energy_above_hull_meV_per_atom": 0, "magnetic_order": "none"}, "notes_on_the_results": {"notes": ["Among the atoms of In, Vzz lies along 3 different directions.", "By Löwdin's projections, In's p orbital along the axis of Vzz holds 0.86 electrons, and the two across it 0.49 each on average. These counts move charge from anions to cations, so they compare only between sites with like neighbours, and to about 0.03 electron. In our tests such counts followed large changes of a gradient, but not always those of about 10%."]}, "run_times": {"this_property": ["r²SCAN single point with electric field gradients, 2 runs (5 atoms): 15 s (1,372 k-points) and 23 s (2,916 k-points) on 4 vCPUs (Intel Xeon).", "r²SCAN single point (5 atoms, 686 k-points): 12 s on 4 vCPUs (Intel Xeon).", "Together these used 3.3 vCPU-minutes."]}}